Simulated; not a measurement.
{"film": "densified amorphous SiO₂", "gas": "N₂", "method": "Plane-wave PAW DFT in VASP 6.6.1, at Γ, in fixed periodic cells with one neutral molecule or atom of the gas. The learned potential PET-MAD-S 1.6, with D3, proposed the sites and paths, and chose the optimiser's steps. Any structure here was then relaxed on r²SCAN+rVV10's own forces, with a cutoff of 400 eV and VASP's standard PAW datasets for most non-metals. Those settings also gave the vibrations, and leave multiple bonds such as N₂'s about 1% too long. Energies are single points at those structures, with more accurate datasets and a cutoff of 600 eV, in r²SCAN+rVV10, rev-vdW-DF2, PBE0-D3(BJ) and r²SCAN. The last lacks long-range dispersion, and any of them may prefer another site or path than the first's. Spin is assumed to be absent. Energies have no zero-point or thermal term, unless they say so.", "cells": "The film is modelled by 5 periodic cells, with no surface, which were chosen from 12 for a low energy and a wide gap. Each was built from chosen groups, with no dangling bond, by Wooten, Winer and Weaire's bond switching on our own rough springs, at a chosen 2.7 g/cm³, so its chemistry is assumed, and a deposited film has more defects. The learned potential PET-MAD-S 1.6 then relaxed each, with or without a brief anneal, and kept whichever of 40 or more local disturbances lowered it, and r²SCAN+rVV10 relaxed it to zero stress. This case tried 5 of them, with their atoms relaxed again in VASP.", "check_against_measurements": "This case has no verdict of its own. r²SCAN+rVV10's medians, with zero-point energy, were compared with measurements by marks that were set beforehand. Plain, melt-quenched amorphous SiO₂ passes, against silica glass. For He, Ne, H₂, O₂, Ar and N₂ the barriers to diffusion are off by 0.11 eV (14%) on average, and the permeabilities, at 200 to 1,000 °C, by a factor of 5. With Kr too, the permeabilities' activation energies are off by 0.16 eV (19%). Ar's barriers are too high, and O₂'s and N₂'s too low. SiO₂ of ordinary density that was built by bond switching is too open: its permeabilities are about 30 times too high, and their activation energies just miss their mark of 25%. A looser set of four barriers to diffusion, whose real films may differ from these cells, is off by 44%, and misses its mark of 35%. He's in amorphous ZrSiO₄ is within 1%, and water's is too low by under 10% in SiO₂ and by about a quarter in porous SiCOH, but H₂'s in hydrogenated carbon is six times too high. Against membranes that probably have pores or defects, with no mark, the activation energies of He and H₂ in SiC:H are six to eight times too high, and in the most methylated SiCOH, He's is about 20% too high and CO₂'s a third of the measured one. So a deposited film may pass a gas far more easily than these cells do.", "known_errors": "These are of the barrier to permeation in r²SCAN+rVV10, with percentages of the values' mean size. A case's cells scatter by 0.42 eV (37%) on average, as a standard deviation, so a median of five is itself rough. In cells of 22 films, nearly all of light elements, eight k-points or single points in a second code (our DFT code) each moved it by under 0.01 eV (under 1%) on average. Relaxing at the final settings moved it by 0.02 eV (1%), mostly through one cell that fell by a fifth. In the learned potential, eight copies of the cell with one molecule lowered it by 0.04 eV (3%) on average, and by up to 0.12 eV, in the 20 that converged. A harder search from another seed gave the same value, to 0.03 eV, in 24 of 28 cells, a lower one in two, a higher one in one, and no path in one. ", "film_alone": {"atoms_in_a_cell": {"Si": 40, "O": 80}, "density_g_per_cm3": 2.55, "median_gap_at_Γ_eV": {"r²SCAN+rVV10": 6.13, "rev-vdW-DF2": 5.42, "PBE0-D3(BJ)": 8.2, "r²SCAN": 6.24}}, "definitions": "A cell's path is the lowest that was found on which the gas can go on without end, in any one direction, through the periodic film. A window is a narrow place between two voids, and a top is a maximum of the energy along a path. The barrier to permeation is the highest top's energy minus the free gas's, and is negative where the whole path lies below that. The barrier to diffusion is that top's energy minus the cell's lowest site's, for a gas that has come to equilibrium among the sites. The gas has to stay whole, with no new covalent bond, though it may bind to a metal's ion, and H₂O, NH₃, HF and H₂ to any cation. Nothing here includes pinholes, cracks, grain boundaries, pores wider than a cell or transport after a reaction, any of which can carry far more in a real film. The potential searched the windows, dropping any hop in which the gas reacts, and it alone shows that a path joins up. DFT converged those of its tops that could be the highest, and their rivals, and then relaxed to both sides of the highest. A ring is a loop of the film's bonds at that top. The gas is followed in straight lines from the top to the minima on both sides, and may cross the smallest ring well before or after the top, which counts only if that ring is still whole. A larger ring is also named if one was found around the gas at the top. A top's lowest vibration is taken for the one along the path, and is left out. The gas's vibrations are harmonic, with the film held. One whose force constant is negative or under 0.05 eV/Å² is listed as soft, and is raised to that wherever it's used. The film's strain energy is that of its atoms as they stand, with the gas taken away, minus the relaxed film's. Two of the film's atoms count as bonded up to 0.33 Å beyond their covalent radii's sum, but not a metal to a metal, Si or Ge, nor two cations that only share an edge. A bond is listed as broken or made only if their distance also changes by more than 0.5 Å.", "cells_with_a_value": 5, "median_barrier_to_permeation_eV": {"r²SCAN+rVV10": 2.02, "rev-vdW-DF2": 2.09, "PBE0-D3(BJ)": 2.14, "r²SCAN": 2.34}, "methods_with_dispersion_agree_on_that": {"on_the_sign": true, "spread_eV": 0.12, "as_a_percent_of_r²SCAN+rVV10's": 6}, "median_barrier_to_diffusion_eV": {"r²SCAN+rVV10": 1.99, "rev-vdW-DF2": 2.08, "PBE0-D3(BJ)": 2.03, "r²SCAN": 2.01}, "r²SCAN+rVV10's_medians_with_the_gas's_zero-point_energy_eV": {"permeation": 2.09, "diffusion": 2.01}, "rough_permeability": {"about": "By transition-state theory at each cell's highest top alone: (kT/h) × (q_top/q_gas) × exp(−E/kT) × L²/(3V) ÷ RT. E is the barrier to permeation with no zero-point energy, L the path's repeat and V the cell's volume. q_top is the partition function of the gas's vibrations there, less the lowest, and q_gas the free ideal gas's in a unit volume, both from the bottoms of their wells. Every method takes r²SCAN+rVV10's vibrations. For a dilute gas, the flux through a film is this times the difference in pressure, divided by the thickness. It leaves out other paths and tops, tunnelling, the film's own motion and any change in the film on heating. It's therefore uncertain by a power of ten at best, and by many where the barrier is high, the film is cold or the cells differ.", "median_log10_of_mol_per_m_s_Pa": {"25 °C": {"r²SCAN+rVV10": -50.8, "rev-vdW-DF2": -52.1, "PBE0-D3(BJ)": -52.7, "r²SCAN": -56.3}, "200 °C": {"r²SCAN+rVV10": -37.8, "rev-vdW-DF2": -38.6, "PBE0-D3(BJ)": -38.9, "r²SCAN": -41.2}, "400 °C": {"r²SCAN+rVV10": -31.1, "rev-vdW-DF2": -31.7, "PBE0-D3(BJ)": -31.9, "r²SCAN": -33.5}, "900 °C": {"r²SCAN+rVV10": -24.3, "rev-vdW-DF2": -24.7, "PBE0-D3(BJ)": -24.7, "r²SCAN": -25.7}}, "r²SCAN+rVV10's_in_each_cell": {"25 °C": [-58.8, -37.8, -50.8, -45.9, -50.9], "200 °C": [-42.9, -29.5, -37.8, -34.7, -37.8], "400 °C": [-34.7, -25.2, -31.2, -28.9, -31.1], "900 °C": [-26.4, -20.7, -24.4, -23.0, -24.3]}}, "by_cell": {"cell 1": {"search": "The potential tried 71 windows and relaxed 13 hops among 20 sites, in 18,710 force calls. The path repeats after 11.4 Å. DFT was run at 1 of its 3 tops, and at 0 of rival paths.", "highest_top": {"energy_above_the_free_gas_eV": {"r²SCAN+rVV10": 2.49, "rev-vdW-DF2": 2.55, "PBE0-D3(BJ)": 2.62, "r²SCAN": 2.81}, "r²SCAN+rVV10": {"it_is": "a converged saddle", "zero-point_energy_above_the_free_gas's_eV": 0.07, "gas's_wavenumbers_per_cm": [240, 260, 320, 350, 2480], "gas's_bonds_Å": [1.111], "nearest_contacts_Å": "N···O 2.38, N···O 2.40, N···O 2.47, N···O 2.55, N···O 2.72, N···Si 2.80", "gas's_Bader_charge": -0.05, "from_its_centre_to_the_untouched_film's_nearest_atom_Å": 1.85, "film's_largest_move_Å": "O 0.57", "film's_strain_energy_eV": 1.19, "film's_bonds_changed": "none", "gas's_atoms_from_its_centre_Å": "N -0.16 0.30 -0.44; N 0.16 -0.30 0.44", "film's_atoms_within_4_Å_of_that_centre": "O 2.06 -0.58 -0.99; O -0.08 2.12 1.23; O -2.16 -0.94 -0.77; O -1.97 0.25 1.73; O -0.01 -2.63 -0.97; Si -0.99 1.40 2.34; Si 2.41 0.95 -1.36; O 2.20 1.97 -0.11; Si -2.91 -0.43 0.59; Si -1.55 -2.33 -1.33; Si 1.25 2.90 0.76; Si 2.86 -1.70 -0.18; O 1.53 1.44 -2.62; Si 0.49 -3.42 0.35; O 1.96 -2.82 0.59; O -0.52 -3.11 1.57; O -0.08 0.81 3.56; O 3.60 -0.98 1.08; O 0.39 -0.55 -3.90; O -3.93 0.69 0.08; Si 0.50 1.07 -3.82"}}, "barrier_to_diffusion_eV": {"r²SCAN+rVV10": 2.22, "rev-vdW-DF2": 2.16, "PBE0-D3(BJ)": 2.28, "r²SCAN": 2.24}, "the_step_across_that_top_in_r²SCAN+rVV10": {"gas's_move_Å": 7.2, "film's_largest_move_Å": 0.3, "smallest_ring_found_that_the_gas_passes_through": "Si₇O₇", "top_above_the_minima_on_its_two_sides,_at_the_relaxations'_settings_eV": [2.07, 2.11]}}, "cell 2": {"search": "The potential tried 71 windows and relaxed 15 hops among 15 sites, in 17,423 force calls. The path repeats after 11.6 Å. DFT was run at 3 of its 4 tops, and at 0 of rival paths.", "highest_top": {"energy_above_the_free_gas_eV": {"r²SCAN+rVV10": 1.27, "rev-vdW-DF2": 1.45, "PBE0-D3(BJ)": 1.33, "r²SCAN": 1.56}, "r²SCAN+rVV10": {"it_is": "a converged saddle", "zero-point_energy_above_the_free_gas's_eV": 0.06, "gas's_wavenumbers_per_cm": [140, 200, 270, 330, 2480], "gas's_bonds_Å": [1.112], "nearest_contacts_Å": "N···O 2.39, N···O 2.58, N···O 2.60, N···O 2.62, N···O 2.66, N···Si 2.67", "gas's_Bader_charge": -0.03, "from_its_centre_to_the_untouched_film's_nearest_atom_Å": 1.95, "film's_largest_move_Å": "O 0.53", "film's_strain_energy_eV": 0.53, "film's_bonds_changed": "none", "gas's_atoms_from_its_centre_Å": "N -0.43 0.29 0.19; N 0.43 -0.29 -0.19", "film's_atoms_within_4_Å_of_that_centre": "O -1.96 -1.11 -0.98; O 1.12 -0.63 2.27; O 1.10 1.96 1.48; Si 2.01 0.64 1.75; O -0.11 2.78 -0.70; O -1.26 1.10 -2.40; O 1.28 -1.13 -2.52; O 3.06 0.29 0.56; Si -2.42 0.01 -2.06; Si -1.50 -2.65 -1.15; Si 0.22 3.17 0.84; O -1.51 -1.50 2.59; Si -0.13 -0.92 3.26; O -0.91 -3.31 0.23; Si -1.10 2.66 -1.97; O 2.56 1.17 -2.26; O -0.49 -2.95 -2.36; Si 2.63 -0.34 -2.83; O -0.51 0.53 3.89"}}, "barrier_to_diffusion_eV": {"r²SCAN+rVV10": 1.57, "rev-vdW-DF2": 1.67, "PBE0-D3(BJ)": 1.57, "r²SCAN": 1.58}, "the_step_across_that_top_in_r²SCAN+rVV10": {"gas's_move_Å": 6.0, "film's_largest_move_Å": 0.3, "smallest_ring_found_that_the_gas_passes_through": "Si₈O₈", "top_above_the_minima_on_its_two_sides,_at_the_relaxations'_settings_eV": [1.04, 1.59]}}, "cell 3": {"search": "The potential tried 74 windows and relaxed 46 hops among 13 sites, in 41,547 force calls. The path repeats after 11.6 Å. DFT was run at 1 of its 3 tops, and at 1 of rival paths.", "highest_top": {"energy_above_the_free_gas_eV": {"r²SCAN+rVV10": 2.02, "rev-vdW-DF2": 2.09, "PBE0-D3(BJ)": 2.14, "r²SCAN": 2.34}, "r²SCAN+rVV10": {"it_is": "a converged saddle", "zero-point_energy_above_the_free_gas's_eV": 0.07, "gas's_wavenumbers_per_cm": [220, 280, 290, 400, 2490], "gas's_bonds_Å": [1.111], "nearest_contacts_Å": "N···O 2.42, N···O 2.43, N···O 2.44, N···O 2.58, N···O 2.59, N···O 2.60", "gas's_Bader_charge": -0.05, "from_its_centre_to_the_untouched_film's_nearest_atom_Å": 2.12, "film's_largest_move_Å": "O 0.38", "film's_strain_energy_eV": 0.72, "film's_bonds_changed": "none", "gas's_atoms_from_its_centre_Å": "N -0.53 0.12 -0.12; N 0.53 -0.12 0.12", "film's_atoms_within_4_Å_of_that_centre": "O -0.09 -2.47 0.23; O 0.90 -1.10 -2.08; O -0.26 -1.06 2.41; O 0.08 2.59 -0.66; O 1.93 1.63 1.03; Si 0.59 2.53 0.89; O -0.63 1.99 1.80; Si 0.53 -2.46 -1.26; O -1.08 0.89 -2.53; O -2.85 0.76 0.91; Si 0.05 -2.57 1.85; Si -0.51 2.38 -2.17; O -2.75 -1.79 0.30; Si -2.22 1.79 1.98; Si -3.59 -0.66 1.11; O 1.95 -3.19 -1.02; Si 1.99 -0.91 -3.27; Si 3.54 1.49 1.11"}}, "barrier_to_diffusion_eV": {"r²SCAN+rVV10": 1.99, "rev-vdW-DF2": 1.97, "PBE0-D3(BJ)": 2.03, "r²SCAN": 2.01}, "the_step_across_that_top_in_r²SCAN+rVV10": {"gas's_move_Å": 8.3, "film's_largest_move_Å": 0.6, "smallest_ring_found_that_the_gas_passes_through": "Si₉O₉", "top_above_the_minima_on_its_two_sides,_at_the_relaxations'_settings_eV": [0.92, 1.92]}}, "cell 4": {"search": "The potential tried 71 windows and relaxed 18 hops among 20 sites, in 26,132 force calls. The path repeats after 11.7 Å. DFT was run at 1 of its 4 tops, and at 3 of rival paths.", "highest_top": {"energy_above_the_free_gas_eV": {"r²SCAN+rVV10": 1.74, "rev-vdW-DF2": 2.03, "PBE0-D3(BJ)": 1.81, "r²SCAN": 2.03}, "r²SCAN+rVV10": {"it_is": "a converged saddle", "zero-point_energy_above_the_free_gas's_eV": 0.06, "gas's_wavenumbers_per_cm": [180, 200, 310, 350, 2480], "gas's_bonds_Å": [1.113], "nearest_contacts_Å": "N···O 2.49, N···O 2.57, N···O 2.58, N···O 2.60, N···O 2.70, N···Si 2.77", "gas's_Bader_charge": -0.04, "from_its_centre_to_the_untouched_film's_nearest_atom_Å": 1.66, "film's_largest_move_Å": "O 1.02", "film's_strain_energy_eV": 0.82, "part_of_that_which_stays_once_the_film_is_relaxed_without_the_gas_eV": 0.08, "film's_bonds_changed": "none", "gas's_atoms_from_its_centre_Å": "N -0.51 -0.15 0.17; N 0.51 0.15 -0.17", "film's_atoms_within_4_Å_of_that_centre": "O 0.49 -2.33 -0.51; O 0.60 1.57 1.98; Si -0.36 2.50 1.02; O 0.37 2.72 -0.41; O 0.92 -1.51 2.17; O -1.85 1.15 -1.77; O -1.88 1.99 0.71; O -0.99 -1.20 -2.39; Si 0.41 -2.64 1.08; Si 0.32 -2.06 -2.09; Si -2.81 1.51 -0.53; O 2.04 1.44 -2.23; Si -1.81 0.05 -2.94; O 1.66 -1.45 -2.74; O -1.11 -3.04 1.46; Si 1.51 2.82 -1.56; Si 2.14 1.82 2.42; O -3.71 0.26 -0.03; O 3.21 0.78 1.75"}}, "barrier_to_diffusion_eV": {"r²SCAN+rVV10": 1.9, "rev-vdW-DF2": 2.08, "PBE0-D3(BJ)": 1.92, "r²SCAN": 1.92}, "the_step_across_that_top_in_r²SCAN+rVV10": {"gas's_move_Å": 6.0, "film's_largest_move_Å": 0.5, "smallest_ring_found_that_the_gas_passes_through": "Si₈O₈", "top_above_the_minima_on_its_two_sides,_at_the_relaxations'_settings_eV": [0.53, 1.91]}}, "cell 5": {"search": "The potential tried 72 windows and relaxed 44 hops among 23 sites, in 38,429 force calls. The path repeats after 11.8 Å. DFT was run at 3 of its 4 tops, and at 1 of rival paths.", "highest_top": {"energy_above_the_free_gas_eV": {"r²SCAN+rVV10": 2.03, "rev-vdW-DF2": 2.15, "PBE0-D3(BJ)": 2.14, "r²SCAN": 2.35}, "r²SCAN+rVV10": {"it_is": "a converged saddle", "zero-point_energy_above_the_free_gas's_eV": 0.07, "gas's_wavenumbers_per_cm": [230, 240, 270, 340, 2480], "gas's_bonds_Å": [1.112], "nearest_contacts_Å": "N···O 2.45, N···O 2.52, N···O 2.61, N···O 2.62, N···O 2.65, N···O 2.74", "gas's_Bader_charge": -0.03, "from_its_centre_to_the_untouched_film's_nearest_atom_Å": 1.93, "film's_largest_move_Å": "O 0.73", "film's_strain_energy_eV": 1.07, "film's_bonds_changed": "none", "gas's_atoms_from_its_centre_Å": "N -0.04 -0.55 -0.08; N 0.04 0.55 0.08", "film's_atoms_within_4_Å_of_that_centre": "O -2.41 -0.28 0.46; O -1.68 0.91 -1.72; O 0.88 -0.60 2.36; O 2.61 -0.01 0.40; O 1.33 0.83 -2.18; Si 2.41 -0.01 -1.27; Si -2.72 -0.12 -1.07; Si 2.23 -1.10 1.60; O 1.99 -1.55 -1.63; Si -2.49 0.06 2.00; O -1.77 1.47 2.31; O 2.14 -2.49 0.76; O 0.54 2.73 1.93; O -1.72 -1.17 2.71; O -2.55 -1.58 -1.77; Si -0.22 -1.37 3.28; Si 2.10 -2.95 -0.79; Si 0.49 1.13 -3.55; O -1.43 -3.53 -0.27; Si -1.83 2.39 -2.36; Si -1.04 2.91 2.29"}}, "barrier_to_diffusion_eV": {"r²SCAN+rVV10": 2.05, "rev-vdW-DF2": 2.09, "PBE0-D3(BJ)": 2.08, "r²SCAN": 2.07}, "the_step_across_that_top_in_r²SCAN+rVV10": {"gas's_move_Å": 7.0, "film's_largest_move_Å": 0.3, "smallest_ring_found_that_the_gas_passes_through": "Si₇O₇", "top_above_the_minima_on_its_two_sides,_at_the_relaxations'_settings_eV": [1.87, 2.04]}}}, "run_times": ["r²SCAN+rVV10 relaxation and vibrations of the free gas, in VASP (2 atoms): 443 s on 16 vCPUs (Intel Xeon).", "single points in r²SCAN+rVV10, then rev-vdW-DF2, then r²SCAN, then PBE0-D3(BJ), in VASP, 16 runs (2 to 122 atoms): 156 to 2,596 s each on 16 vCPUs (AMD EPYC, Intel Xeon).", "r²SCAN+rVV10 relaxation of the film alone, in VASP, 10 runs (120 atoms): 204 to 515 s each on 16 vCPUs (AMD EPYC, Intel Xeon).", "the search for sites and paths with the learned potential PET-MAD-S 1.6, 5 runs (122 atoms): 3,525 to 8,783 s each on 16 vCPUs (AMD EPYC).", "r²SCAN+rVV10 relaxation of the gas at a site, in VASP, 12 runs (122 atoms): 210 to 493 s each on 16 vCPUs (AMD EPYC, Intel Xeon).", "r²SCAN+rVV10 search for the saddle at a top, in VASP, 14 runs (122 atoms): 426 to 1,142 s each on 16 vCPUs (AMD EPYC, Intel Xeon).", "r²SCAN+rVV10 relaxations from both sides of the highest top, in VASP, 5 runs (122 atoms): 1,453 to 4,117 s each on 16 vCPUs (AMD EPYC, Intel Xeon).", "single points in r²SCAN+rVV10, in VASP, 10 runs (120 atoms): 213 to 462 s each on 16 vCPUs (AMD EPYC, Intel Xeon).", "r²SCAN+rVV10 vibrations of the gas in the held film, in VASP, 10 runs (122 atoms): 637 to 1,119 s each on 16 vCPUs (AMD EPYC, Intel Xeon)."]}